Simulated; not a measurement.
{"formula": "Bi24B2O39", "space_group": "P1", "property": "Bader charges", "method": {"name": "r²SCAN, with Bader's analysis of the density", "program": "our DFT code", "known_error": "In our tests on over 100 crystals, our DFT code's and VASP's mean charges of an element differed by 0.01 e in the median, and by about 0.3 e at most, in perchlorates, where our DFT code's match a calculation with all the electrons."}, "notes": ["Sites are numbered by element in the order of the structure's list, and are given only where an element's atoms differ by 0.05 e or more.", "A Bader charge is not an oxidation state: in a salt it's usually smaller, and in an alloy it also counts how the atoms share the space.", "Our own script averages the atoms' charges, and gives any maximum of the density on a bond between two like atoms of a non-metal or metalloid to those atoms.", "The values leave out spin–orbit coupling.", "The remaining notes are on the crystal's structure and ground state.", "With spin–orbit coupling a gap in r²SCAN is usually too narrow, so it needn't be nearer the real one than the gap without."], "caution": "The crystal's structure or ground state is in some doubt; see the notes after the results.", "structure": {"cell": {"a": 8.633, "b": 8.902, "c": 14.386, "alpha": 90.17, "beta": 91.21, "gamma": 109.16}, "sites": [["Bi", "1a", 0, 0, 0], ["Bi", "1a", -0.0064, 0.2878, 0.5314], ["Bi", "1a", 0.0503, 0.9588, 0.3702], ["Bi", "1a", 0.1037, 0.2522, 0.772], ["Bi", "1a", 0.1837, 0.4772, 0.038], ["Bi", "1a", 0.2396, 0.8467, 0.1778], ["Bi", "1a", 0.3008, 0.3971, 0.266], ["Bi", "1a", 0.2683, 0.0469, 0.6016], ["Bi", "1a", 0.342, 0.6677, 0.6921], ["Bi", "1a", 0.3445, 0.0034, 0.8531], ["Bi", "1a", 0.4924, 0.2214, 0.0654], ["Bi", "1a", 0.5165, 0.4631, 0.8632], ["Bi", "1a", 0.543, 0.1629, 0.3435], ["Bi", "1a", 0.5169, 0.4544, 0.5207], ["Bi", "1a", 0.5534, 0.8193, 0.0084], ["Bi", "1a", 0.6275, 0.7917, 0.2616], ["Bi", "1a", 0.597, 0.9104, 0.5237], ["Bi", "1a", 0.7081, 0.2809, 0.7109], ["Bi", "1a", 0.7644, 0.8771, 0.7788], ["Bi", "1a", 0.8224, 0.584, 0.1073], ["Bi", "1a", 0.8881, 0.1963, 0.1965], ["Bi", "1a", 0.9227, 0.5467, 0.3583], ["Bi", "1a", 0.9229, 0.7058, 0.581], ["Bi", "1a", 0.9889, 0.6001, 0.848], ["B", "1a", 0.2398, 0.7297, 0.447], ["B", "1a", 0.7817, 0.2259, 0.9236], ["O", "1a", 0.026, 0.748, 0.0507], ["O", "1a", 0.039, 0.0759, 0.4935], ["O", "1a", 0.0577, 0.2933, 0.3095], ["O", "1a", 0.0912, 0.9653, 0.8725], ["O", "1a", 0.1151, 0.619, 0.5093], ["O", "1a", 0.1764, 0.6866, 0.3481], ["O", "1a", 0.1878, 0.772, 0.7544], ["O", "1a", 0.1856, 0.3106, 0.6257], ["O", "1a", 0.24, 0.3121, 0.1233], ["O", "1a", 0.2485, 0.8992, 0.4621], ["O", "1a", 0.268, 0.4689, 0.8189], ["O", "1a", 0.3251, -0.0082, 0.0571], ["O", "1a", 0.3277, 0.169, 0.2762], ["O", "1a", 0.3363, 0.6728, 0.1282], ["O", "1a", 0.3466, 0.1661, 0.7485], ["O", "1a", 0.3834, 0.2384, 0.9339], ["O", "1a", 0.403, 0.7133, 0.4625], ["O", "1a", 0.4532, 0.9208, 0.6396], ["O", "1a", 0.4938, 0.9543, 0.2334], ["O", "1a", 0.4985, 0.5601, 0.993], ["O", "1a", 0.4733, 0.2056, 0.5423], ["O", "1a", 0.5193, 0.7468, 0.8052], ["O", "1a", 0.5499, 0.4154, 0.3812], ["O", "1a", 0.676, 0.1361, 0.0006], ["O", "1a", 0.6777, 0.7552, 0.6039], ["O", "1a", 0.7137, 0.2938, 0.2434], ["O", "1a", 0.7127, 0.1356, 0.8313], ["O", "1a", 0.7149, 0.8247, 0.1221], ["O", "1a", 0.8051, -0.0015, 0.3119], ["O", "1a", 0.7795, 0.8495, 0.9317], ["O", "1a", 0.7729, 0.3898, 0.9164], ["O", "1a", 0.767, 0.4718, 0.5582], ["O", "1a", 0.8083, 0.6501, 0.77], ["O", "1a", 0.8174, 0.1482, 0.6287], ["O", "1a", 0.8721, 0.6815, 0.2452], ["O", "1a", 0.875, 0.7463, 0.4338], ["O", "1a", 0.9532, 0.226, 0.9377], ["O", "1a", 0.9901, 0.4498, 0.1384], ["O", "1a", 0.9627, 0.4242, 0.7389]], "relaxed_in": "r²SCAN", "starting_structure": "a calculated one from the Materials Project"}, "values": {"mean_charges_e": {"Bi": 1.87, "B": 2.41, "O": -1.28}, "charges_of_unlike_sites_e": {"Bi1": 1.89, "Bi2": 1.86, "Bi3": 1.91, "Bi4": 1.89, "Bi5": 1.87, "Bi6": 1.9, "Bi7": 1.85, "Bi8": 1.9, "Bi9": 1.87, "Bi10": 1.88, "Bi11": 1.85, "Bi12": 1.89, "Bi13": 1.86, "Bi14": 1.85, "Bi15": 1.91, "Bi16": 1.84, "Bi17": 1.82, "Bi18": 1.86, "Bi19": 1.91, "Bi20": 1.84, "Bi21": 1.86, "Bi22": 1.88, "Bi23": 1.87, "Bi24": 1.88, "O1": -1.24, "O2": -1.25, "O3": -1.22, "O4": -1.23, "O5": -1.45, "O6": -1.4, "O7": -1.24, "O8": -1.23, "O9": -1.22, "O10": -1.44, "O11": -1.24, "O12": -1.23, "O13": -1.22, "O14": -1.24, "O15": -1.25, "O16": -1.23, "O17": -1.43, "O18": -1.23, "O19": -1.25, "O20": -1.23, "O21": -1.24, "O22": -1.23, "O23": -1.24, "O24": -1.43, "O25": -1.25, "O26": -1.23, "O27": -1.4, "O28": -1.23, "O29": -1.24, "O30": -1.23, "O31": -1.47, "O32": -1.22, "O33": -1.24, "O34": -1.23, "O35": -1.24, "O36": -1.23, "O37": -1.45, "O38": -1.25, "O39": -1.23}, "mean_basin_volumes_Å3": {"Bi": 20.3, "B": 1.3, "O": 14.2}}, "ground_state": {"method": "r²SCAN", "program": "our DFT code", "energy_above_hull_meV_per_atom": 35, "magnetic_order": "none"}, "notes_on_the_results": {"notes": ["The remaining notes are on the crystal's structure and ground state.", "The crystal's relaxation moved far from the starting structure.", "The ground state's band edges weren't searched for again with spin–orbit coupling, so its gap with that may be too wide.", "Without spin–orbit coupling, a wide gap in r²SCAN of an oxide of Bi is typically within about 10% of the measured edge of absorption."]}, "run_times": {"this_property": ["Our DFT code, r²SCAN single point with Bader charges (65 atoms, 48 k-points): 3.2 min on 16 vCPUs (Intel Xeon)."]}}